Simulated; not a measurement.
{"step": "Mo(C6H6)* → Mo* + C6H6*", "covered_by": "O*, 12 in the cell, or 10.7 a nm²", "abbreviations": {"C6H6": "benzene, C6H6"}, "face": "Mo(110)", "about": "Part of a network of reactions for the thermal atomic layer deposition of Mo on itself. The slab was cut from the crystal at rev-vdW-DF2's lattice (a = 3.149 Å), and is 6.7 Å thick, with its lowest 50% of atoms held. In rev-vdW-DF2's tests of this slab with Cl, CO and an adatom, a finer k-mesh than the energies' moved an energy of adsorption by up to 0.03 eV (1.5%), a wider cell (where the site was the same) by 0.02 eV (0.8%), and more held layers by 0.02 eV (0.9%), where the percentages are of those energies' mean size. ", "method": "Plane-wave PAW DFT in our DFT code. rev-vdW-DF2 made the structures and vibrations, from starts that learned potentials proposed, and r²SCAN+rVV10, optB88-vdW and RPBE are single points on those structures. optB88-vdW is close kin to rev-vdW-DF2, so their agreement shows little. RPBE has no dispersion, so it binds large fragments too weakly, to the slab and to each other. A star marks what is adsorbed. Energies are electronic, with no zero-point energy unless they say so. PET-MAD ran with D3 dispersion. The slab is Mo64, with its lowest 32 atoms held, in a cell of 1.12 nm² by 25 Å, with a dipole correction. Its k-mesh is 2×2 shifted for structures and 3×3 for energies, which are extrapolated from a Gaussian smearing of 0.2 eV. Each energy had a search for lower electronic states. rev-vdW-DF2's also tested for a magnet, and the other methods have spin only where it found one. In a bond or a structure the slab's atoms are marked (s) and the layer's (l), and z is from the slab's highest atom under the layer alone. Atoms count as bonded within 1.22 times the sum of their covalent radii plus 0.1 Å, and hollows of different stacking aren't told apart. Wavenumbers are with the slab held still, so by the reduced mass the stretch of a bond to one of its atoms is too low, by up to about half where that atom is much the lighter. The layer is held still too, so the stretch of a heavy atom's bond to one of its light atoms can be several times too low. The layer's copies are spectators, and whatever the equation names is added to them. Every structure has that same count, which stay whole on the slab but are arranged anew, and its energy is taken against the layer alone, as its own search arranged it, which needn't be the lowest way. What is added can squeeze the spectators into the rest of a small cell, which can cost more than on a wide face at this coverage. Only a metal atom that is added, bare or in a complex, may bond to spectators, and not if one of its ligands is their like. Any other bond to one counts as another species, and so as another step. Whether such a layer would form, or last at a process's temperature, isn't tested here. Each reactant and product is at its lowest found, in a cell of its own with the whole layer.", "the_layer_alone_in_rev-vdW-DF2": {"copies_by_their_bonds": {"O to 3 Mo": 11, "O to 4 Mo": 1}}, "search": "The learned potential PET-MAD began 64 scans, tried tops in 112 further arrangements of the spectators, and refined the lowest. A further search put DFT's top on the clean face among the spectators. DFT tried only the lowest few paths, and a lower one may exist. Moves between sites, of the spectators too, are taken to be faster than the step.", "known_errors": ["Against 15 barriers of small molecules on Ru, Rh, Ir and NiAl, derived from measurements (three are those of functionals that match molecular beams, one of them RPBE), the mean absolute error was 0.41 eV (46% of the mean size) in rev-vdW-DF2, 0.50 (55%) in r²SCAN+rVV10, 0.35 (39%) in optB88-vdW and 0.16 (18%) in RPBE. On average rev-vdW-DF2 put the 7 from the gas 0.56 eV (77%) too low, the 5 splittings on the surface 0.29 eV (31%) too low and the 3 recombinations 0.28 eV (22%) too high. In rev-vdW-DF2, 29 differences between them of over 0.2 eV (0.87 on average) were 58% off, and 86% had the right sign. So rev-vdW-DF2 missed our pass mark (0.2 eV and 25%, with differences under 50% off and 85% right in sign). RPBE met it. Trends between faces are barely tested. No measured case had a halogen, a precursor or a large ligand, or was on Mo or a silicide.", "In all 26 whole reactions that were checked against tabulated enthalpies (of metal halides, carbonyls and RuO₄), all four methods put the way from the gaseous precursor to the film too far uphill, by a mean 1.6 to 1.9 eV a molecule (47% to 57% of the mean size). Their spread doesn't show this error, and how it's shared among the steps is unknown.", "That check is of clean faces. Among spectators only two values were checked, water's binding among O on Ru and CO's barrier to burning among O on Rh (with 0.44 of a layer, against the measured 0.5), and the mean absolute error was 0.18 eV (20% of the mean size) in rev-vdW-DF2, 0.33 (37%) in r²SCAN+rVV10, 0.18 (21%) in optB88-vdW and 0.27 (30%) in RPBE. These are too few for a pass.", "A lower arrangement may exist. A fragment that is no step's reactant has seldom had such a start.", "Of 161 random states and tops on covered faces, a search twice as long from another seed found one lower by over 0.1 eV for 29 (18%), by 1.12 eV at most, and only a higher one for 25. It found one for 1 of the 2 that had none.", "In 14 random cases with no spin in the narrower cells, VASP's r²SCAN+rVV10 gave the saddles' heights over their two ends within 0.008 eV of this program's on average (1.0% of their mean size), and 0.04 eV at worst."], "outcome": "On the lowest proposed path DFT couldn't converge this step's saddle, so the barrier is only an estimate, which may be too high or too low. The top is no stationary point: DFT relaxed it with its reacting coordinates held where PET-MAD's path was highest, and with springs on any other bond within the adsorbate that was about to part. ", "top_above_the_reactants_eV": {"clean": {"rev-vdW-DF2": 0.38, "r²SCAN+rVV10": 0.43, "optB88-vdW": 0.31, "RPBE": 0.3}}, "top_above_the_products_eV": {"clean": {"rev-vdW-DF2": 0.36, "r²SCAN+rVV10": 0.4, "optB88-vdW": 0.36, "RPBE": 0.41}}, "reaction_energy_eV": {"covered": {"rev-vdW-DF2": 0.84, "r²SCAN+rVV10": 0.88, "optB88-vdW": 1.01, "RPBE": 1.57, "range": "0.73 eV, 68% of their mean size (0.17 eV without RPBE)", "signs": "agree"}, "clean": {"rev-vdW-DF2": 0.02, "r²SCAN+rVV10": 0.02, "optB88-vdW": -0.05, "RPBE": -0.11}}, "in_rev-vdW-DF2": {"apart": {"Mo(C6H6)*": "Mo to 4 Mo; Mo to a spectator's O", "Mo*": "Mo to 4 Mo; Mo to a spectator's O (×2)", "C6H6*": "C to 1 Mo (×6)"}, "at_the_top": {"bonds_to_the_slab_Å": {"Mo1–Mo(s)": [2.41, 2.52, 2.76, 2.84]}, "own_bonds_Å": {"C2–C4": 1.4, "C4–C6": 1.4, "C6–C8": 1.39, "C8–C10": 1.4, "C2–C12": 1.4, "C10–C12": 1.41}, "bader_charge_e": 0.6, "bader_charges_e": {"Mo1": 0.5, "C2": -0.0, "C4": -0.01, "C6": 0.01, "C8": -0.01, "C10": -0.07, "C12": -0.06}, "work_function_eV": {"the_layer_alone": 5.94, "with_it": 4.89}, "wavenumbers_cm-1": "38 52 65 80 104 112 114 189 230 399 405 596 601 688 697 845 856 959 964 984 987 1000 1026 1035 1142 1155 1165 1336 1339 1460 1461 1567 1573 3049 3080 3085 3093 3099 3103", "to_the_nearest_spectators_Å": ["Mo1–O(l) 2.02", "H9–O(l) 2.76", "H13–O(l) 2.93"]}}, "notes": ["Mo(C6H6)* is bound differently on the clean face (Mo to 4 Mo; C to 1 Mo (×3); C to 3 Mo; C to 2 Mo (×2)), so the two faces' values are of unlike states."], "doubts": ["Some of these results are doubtful; see the notes after them."], "notes_on_the_results": {"doubts": ["Mo(C6H6)* on the clean face has a ring that lies on the slab, and holds its Mo by only one carbon, so it's well on the way to splitting."]}, "run_times": ["a search for a fragment's layers with the learned potential PET-MAD (89 atoms): 1,288 s on 16 vCPUs (AMD EPYC).", "anneals by molecular dynamics, and relaxations with a learned potential, and not DFT (76 atoms): 125 s on one shared H100.", "relaxations with a learned potential, and not DFT (76 atoms): 2 s on one shared H100.", "rev-vdW-DF2 relaxation of a slab in our DFT code, 5 runs (76 atoms): 40 to 62 s each on 16 vCPUs (AMD EPYC).", "rev-vdW-DF2 single point on a slab in our DFT code, with a search for lower electronic states, 4 runs (76 to 89 atoms): 20 to 801 s each on 16 vCPUs (AMD EPYC, Intel Xeon).", "a search for a fragment's poses with the learned potential PET-MAD (77 atoms): 190 s on 16 vCPUs (AMD EPYC).", "a search for a step's saddles with the learned potential PET-MAD, 3 runs (77 to 89 atoms): 1,257 to 2,615 s each on 16 vCPUs (AMD EPYC).", "a search for a fragment's poses among spectators with the learned potential PET-MAD (89 atoms): 328 s on 16 vCPUs (AMD EPYC).", "rev-vdW-DF2 search for a saddle and its ends in our DFT code, with the learned potential PET-MAD choosing the steps (89 atoms): 1,951 s on 16 vCPUs (AMD EPYC).", "r²SCAN+rVV10 single point on a slab in our DFT code, with a search for lower electronic states, 2 runs (76 to 89 atoms): 150 to 255 s each on 16 vCPUs (AMD EPYC).", "optB88-vdW single point on a slab in our DFT code, with a search for lower electronic states, 2 runs (76 to 89 atoms): 60 to 68 s each on 16 vCPUs (AMD EPYC).", "RPBE single point on a slab in our DFT code, with a search for lower electronic states, 2 runs (76 to 89 atoms): 35 to 63 s each on 16 vCPUs (AMD EPYC).", "rev-vdW-DF2 force constants of an adsorbate by finite differences in our DFT code, 3 runs (89 atoms): 408 to 465 s each on 16 vCPUs (AMD EPYC)."]}